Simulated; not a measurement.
{"formula": "CaNi2(O2)(PO4)2", "space_group": "Fddd", "property": "plasma frequency and Fermi velocity", "method": {"name": "r²SCAN+U (U = 2.4 eV on Ni)", "program": "The DFT code and BoltzTraP2 26.3.1", "known_error": "In our tests on 28 metals, its plasma frequencies missed the measured ones by 13% in the median and were mostly too high, most of all in the magnets Fe and FeSn, at 1.7 and 2.6 times the measured."}, "notes": ["BoltzTraP2 interpolated the bands from 1430 irreducible k-points. The sums over the Fermi surface are at 300 K, without spin–orbit coupling. The plasma frequency is Drude's, unscreened. All electrons are taken to have one mean free path λ, which isn't calculated. Correlations that make electrons heavier are left out.", "These figures depend on the U, and this method can leave a real Mott insulator metallic.", "These are the figures of the magnetic order that is given, and can change much with that order.", "The remaining notes are on the crystal's structure and ground state.", "r²SCAN+U can choose the wrong magnetic order, or give one to a crystal that really has none."], "caution": "The crystal's structure or ground state is in some doubt; see the notes after the results.", "values": {"plasma_frequency_eV": 1.14, "rms_fermi_velocity_1e5_m_per_s": 1.47, "resistivity_times_mean_free_path_1e-16_ohm_m2": 58.3, "lowest_plasma_frequency_eV": 1.12, "highest_plasma_frequency_eV": 1.16, "resistivity_times_mean_free_path_along_best_axis_1e-16_ohm_m2": 53.3, "resistivity_times_mean_free_path_along_worst_axis_1e-16_ohm_m2": 63.8, "spin_polarisation_of_current_percent": 100}, "structure": {"origin_choice": 2, "cell": {"a": 6.985, "b": 12.548, "c": 14.923}, "sites": [["Ca", "8a", 0.125, 0.125, 0.125], ["Ni", "16d", 0.5, 0.5, 0.5], ["P", "16g", 0.125, 0.125, 0.3314], ["O", "16g", 0.125, 0.125, 0.5828], ["O", "32h", 0.0491, 0.3622, 0.5191], ["O", "32h", 0.1, 0.0256, 0.8596]], "relaxed_in": "r²SCAN+U (U = 2.4 eV on Ni)", "starting_structure": "a calculated one from the Alexandria database"}, "ground_state": {"method": "r²SCAN+U", "program": "dft", "energy_above_hull_meV_per_atom": 42, "magnetic_order": "ferrimagnetic"}, "notes_on_the_results": {"notes": ["The plasma frequency is 1.16 eV along c, 1.14 along a and 1.12 along b, with a root mean square of 1.14.", "The resistivity times λ is 53.3 × 10⁻¹⁶ Ω m² along a, 58.7 along c and 63.8 along b, with a harmonic mean of 58.3.", "The mean plasma frequency is 1.14 eV for the majority spin and 0.00 eV for the minority spin, which add in squares. In these sums the two spins have 0.25 and 0.00 states per eV and atom. With one relaxation time, the current's spin polarisation is 100%, in favour of the majority spin.", "The remaining notes are on the crystal's structure and ground state.", "The crystal holds O₂ or O₃ units that are hardly reduced. They gain from oxygen's fitted energy without having reacted, so it looks more stable than it is.", "The ground state's Fermi level lies about 1.1 eV below a gap of about 1.4 eV, with 4 holes between them for every 30 atoms. The crystal's O₂ or O₃ groups have unpaired electrons, which r²SCAN+U spreads into a band. The superoxides of K, Rb and Cs are really insulators (Kováčik et al., 2012, arXiv:1206.1423), and this crystal may well be one too."]}, "run_times": {"this_property": ["r²SCAN+U single point with band energies, 11 runs (30 atoms, 300 k-points, spin-polarised): from 70 s (bands at 72 k-points) to 3.5 min (bands at 357 k-points) on 16 vCPUs (Intel Xeon), summing to 26 min.", "BoltzTraP2, band interpolation and Boltzmann transport, 4 runs (30 atoms, 6 bands): from 4 s (72 irreducible k-points) to 13 s (1,430 irreducible k-points) on 4 vCPUs, summing to 25 s.", "Together these used 7.0 vCPU-hours."]}}